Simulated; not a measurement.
{"formula": "RhPdPt2", "space_group": "R-3m", "property": "magnetocrystalline anisotropy and orbital moments", "method": {"name": "r²SCAN with spin–orbit coupling, in the projected form, by second variation, summed by tetrahedra", "program": "dft", "known_error": "On 20 ferromagnetic metals in our tests, given their measured structures and orders, it had the measured easy direction for 16 and the anisotropy constant within a factor of two for 10, but another order can reverse its sign. r²SCAN has no unique form for spins that can tilt. On 60 random magnets with small cells, in the DFT code but with smearing, older PAW data and coarser k-meshes, the spin–orbit part in its multicollinear form, which we trust less, differed from the projected form's by a median of 21%, and had the other sign for 6. In the projected form, second variation came within 10% of self-consistent runs for 56 of the 58 of those that had both."}, "notes": ["The anisotropy field is 2K/M, the magnetic hardness is √(K/μ₀M²), and the bound on the energy product is for a coercivity as large as that field.", "With so heavy an element, second variation can be a third off a self-consistent result.", "The anisotropy is for 0 K, and includes the dipolar energy. We haven't tested the orbital moments against measurements.", "The remaining notes are on the crystal's structure and ground state.", "The magnetic orders were compared without spin–orbit coupling, which is strong on Rh, and can change which is lowest.", "r²SCAN can give a metal moments that are too large, or that the real one lacks, and can choose the wrong order."], "values": {"anisotropy_constant_MJ_per_m3": 12.5, "anisotropy_energy_meV_per_magnetic_atom": 4.7, "easy_axis": "c", "direction_is_clear_of_the_k_point_error": true, "anisotropy_field_T": 72, "magnetic_hardness_parameter": 9.14, "bound_on_the_energy_product_kJ_per_m3": 37, "spin_magnetisation_T": 0.43, "orbital_moments_μB": {"spins along c": {"Rh": 0.068, "Pd": 0.036, "Pt": 0.076}, "spins along a": {"Rh": 0.033, "Pd": 0.009, "Pt": 0.103}}}, "structure": {"cell": {"a": 2.757, "c": 27.186}, "sites": [["Rh", "3a", 0, 0, 0], ["Pd", "3b", 0, 0, 0.5], ["Pt", "6c", 0, 0, 0.2515]], "relaxed_in": "r²SCAN", "starting_structure": "a calculated one from the Alexandria database"}, "ground_state": {"method": "r²SCAN", "program": "dft", "energy_above_hull_meV_per_atom": 6, "magnetic_order": "ferromagnetic"}, "notes_on_the_results": {"notes": ["Spin–orbit coupling is added to the collinear state by second variation. In r²SCAN the spin moments within atomic spheres are Rh 1.10, Pd 0.34, Pt 0.42 μB. The magnetic atoms are taken to be those of Rh.", "The easy axis is c. Spins at right angles to it, along a, cost 4.65 meV per magnetic atom more, so K = 12.49 MJ/m³, to within about 0.51 from the k-points and how they are summed.", "In meV per magnetic atom, the energy along a less that along c is made of +4.52 from spin–orbit coupling in second variation with smearing, +0.14 from removing the smearing and −0.01 from the dipolar fields between the atoms (without a sample's shape). Half the change in each element's spin–orbit energy is Rh −0.64, Pd −1.28, Pt +5.56. That splits what two elements cause together equally between them, and would add up to the first part if second order were exact.", "Orbital moments are means over a site's atoms, projected on orthogonalised (Löwdin) atomic orbitals, in second variation, and positive where parallel to the atom's spin.", "The dipolar part is summed over the spin density of the run without spin–orbit coupling. It leaves out each atom's field on itself, taking an atom to be all the points that lie nearest to it.", "In its projected form, r²SCAN sees the spin density only along the direction that is being tested, so a tilt of the spins away from that direction has no exchange field.", "The finest k-mesh has 5,400 points. The directions' energies are summed on it by tetrahedra, which have no smearing but converge more slowly with the k-mesh. The density, the spin and orbital moments and the elements' shares have a Gaussian smearing of 0.1 eV. The PAW data and the cutoff, of 627 eV, are the defaults of the DFT code."]}, "run_times": {"this_property": ["r²SCAN single point (4 atoms, 675 k-points, spin-polarised): 16 s on 4 vCPUs (Intel Xeon).", "NumPy and SciPy, dipolar sum over the spin density: 2 s on 4 vCPUs (Intel Xeon).", "r²SCAN single point with force-theorem magnetic anisotropy, continued from the converged state (4 atoms, 675 k-points, 5,400-point k-mesh for the non-self-consistent bands, spin-polarised): 1.8 min on 4 vCPUs (Intel Xeon).", "Together these used 8.5 vCPU-minutes."]}}